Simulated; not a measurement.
{"formula": "CuMgScSe3", "space_group": "P2_1/m", "property": "relaxed structure and formation energy", "method": {"name": "r²SCAN", "program": "dft", "known_error": "On compounds other than oxides and halides in our tests, it missed measured formation enthalpies by 0.06 eV per atom and volumes by 1.6% on average. Its competing phases and elements may have used any of our builds. Put on one zero, their energies agreed within 0.13 meV per atom in nine of ten, but about one magnetic run in fifty ended in another state."}, "notes": ["A learned potential took the relaxation's first steps, and DFT finished it. No distortion of lower symmetry was looked for, except any that an order of spins or orbitals brings, so the crystal may be unstable against one.", "The hull is built from a list of measured and predicted phases of these elements, in the same method. Most of those were relaxed by a learned potential and then loosely by DFT, which in a few left the potential's cell as it was.", "In our tests the cohesive energies of 22 transition metals missed by 0.4 eV per atom on average, and a compound carries its elements' errors in proportion.", "A label such as Se1 counts that element's sites, in the structure's order.", "Our list of phases has no other structure of this formula, so none was compared.", "r²SCAN puts Cu's and Ag's filled d levels too high, so such a compound's gap is typically 0.6 to 1.1 eV too narrow, and can close."], "structure": {"cell": {"a": 7.429, "b": 3.751, "c": 8.994, "beta": 102.03}, "sites": [["Cu", "2e", 0.0839, 0.25, 0.0802], ["Mg", "2e", 0.2103, 0.25, 0.7779], ["Sc", "2e", 0.6796, 0.25, 0.6749], ["Se", "2e", 0.0693, 0.25, 0.3443], ["Se", "2e", 0.5909, 0.25, 0.3542], ["Se", "2e", 0.7295, 0.25, 0.9814]], "relaxed_in": "r²SCAN", "before_relaxation": {"source": "a calculated one from the Open Quantum Materials Database", "space_group": "P2_1/m", "cell": {"a": 7.436, "b": 3.759, "c": 9.022, "beta": 102.06}, "sites": [["Cu", "2e", 0.0832, 0.25, 0.0836], ["Mg", "2e", 0.2116, 0.25, 0.7792], ["Sc", "2e", 0.6816, 0.25, 0.675], ["Se", "2e", 0.0665, 0.25, 0.3478], ["Se", "2e", 0.5903, 0.25, 0.3545], ["Se", "2e", 0.7268, 0.25, 0.9815]]}}, "values": {"formation_energy_eV_per_atom": -1.276, "energy_above_hull_meV_per_atom": 79, "cohesive_energy_eV_per_atom": 4.15, "band_gap_eV": 0.71, "gap_is_direct": false, "least_direct_gap_eV": 0.72, "density_g_per_cm3": 5.01, "volume_Å3_per_atom": 20.43, "magnetic_order": "none", "dimensions_of_bonding": 3, "is_polar": false, "nearest_neighbours_Å": {"Cu–Se": 2.4, "Sc–Se": 2.68, "Mg–Se": 2.8}, "neighbours": {"Cu": "4 Se (1 at 2.40, 2 at 2.46 and 1 at 2.60 Å), 2 Cu at 2.53 Å, 1 Mg at 3.06 Å and 2 Sc at 3.14 Å", "Mg": "6 Se (2 at 2.80, 2 at 2.83 and 2 at 2.84 Å) and 1 Cu at 3.06 Å [MgSe₆ trigonal prism]", "Sc": "6 Se at 2.68 to 2.82 Å and 2 Cu at 3.14 Å [ScSe₆ octahedron, angles 84 to 97°]", "Se1": "1 Cu at 2.40 Å, 2 Sc at 2.68 Å and 2 Mg at 2.84 Å", "Se2": "3 Sc (2 at 2.72 and 1 at 2.82 Å) and 2 Mg at 2.80 Å", "Se3": "3 Cu (2 at 2.46 and 1 at 2.60 Å), 1 Sc at 2.70 Å and 2 Mg at 2.83 Å"}, "shortest_distances_of_other_pairs_Å": {"Mg–Mg": 3.75, "Sc–Sc": 3.75, "Mg–Sc": 3.79}, "lowest_mixture_of_other_formulas": [{"formula": "MgSc2Se4", "space_group": "Fd-3m", "share_of_atoms": 0.583, "formation_energy_eV_per_atom": -1.834, "structure_is_from": "the Materials Project"}, {"formula": "Cu3Se2", "space_group": "P-42_1m", "share_of_atoms": 0.208, "formation_energy_eV_per_atom": -0.191, "structure_is_from": "the Materials Project"}, {"formula": "MgSe", "space_group": "P6_3mc", "share_of_atoms": 0.167, "formation_energy_eV_per_atom": -1.473, "structure_is_from": "the Materials Project"}, {"formula": "Cu", "share_of_atoms": 0.042}], "energy_above_that_mixture_meV_per_atom": 79}, "notes_on_the_results": {"notes": ["Through its 4 Se, Cu shares edges with 2 Cu, 3 Mg and 2 Sc, and corners with 2 Cu (Cu–Se–Cu 99°), 2 Mg and 1 Sc. Through its 6 Se, Mg shares faces with 2 Mg, edges with 3 Cu and 2 Sc, and corners with 2 Cu and 8 Sc. Through its 6 Se, Sc shares edges with 2 Cu, 2 Mg and 4 Sc, and corners with 1 Cu and 8 Mg.", "The formation energy is relative to fcc Cu, hcp Mg, hcp Sc (ferromagnetic in r²SCAN, unlike the real metal; the moments lower that metal by about 40 meV per Sc atom) and trigonal Se.", "The MgSe in the mixture lies 11 meV per atom below a measured form, which is in space group Fm-3m (COD 9008673).", "No moments survive from a start with parallel spins.", "The band gap is indirect, from Γ to the zone-boundary point k = (0, 0, 0.5). The least direct gap lies at the zone-boundary point k = (0, 0, 0.5). Here k is in the reciprocal axes of the conventional cell."]}, "run_times": {"relaxation_and_ground_state": ["The learned potential PET-MAD, first guess at the structure, which DFT may not use (12 atoms): 15 s on 4 vCPUs (AMD EPYC).", "r²SCAN single point, 3 runs (12 atoms): from 15 s (36 k-points, spin-polarised) to 22 s (192 k-points) on 4 vCPUs (AMD EPYC), summing to 57 s.", "r²SCAN relaxation (12 atoms, 80 k-points, 6 steps): 13 s on 16 vCPUs (AMD EPYC).", "r²SCAN single point with band energies (12 atoms, 96 k-points, bands at 169 k-points): 14 s on 16 vCPUs (AMD EPYC).", "r²SCAN single point with band energies (12 atoms, 96 k-points, bands at 24 k-points): 18 s on 4 vCPUs (AMD EPYC).", "Together these used 13 vCPU-minutes."]}}